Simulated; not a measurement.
{"formula": "KCr2Te4", "space_group": "P2/m", "property": "relaxed structure and formation energy", "method": {"name": "r²SCAN+rVV10", "program": "dft"}, "notes": ["A learned potential took the relaxation's first steps, and DFT finished it. No distortion of lower symmetry was looked for, except any that an order of spins or orbitals brings, so the crystal may be unstable against one.", "The values with spin–orbit coupling rest on a further run, with no atom moved and the spins started along c. All the others leave it out.", "The hull is built from a list of measured and predicted phases of these elements, in the same method. Most of those were relaxed by a learned potential and then loosely by DFT, which in a few left the potential's cell as it was.", "In our tests the cohesive energies of 22 transition metals missed by 0.4 eV per atom on average, and a compound carries its elements' errors in proportion.", "The states at the Fermi level are averaged over about 0.1 eV.", "A label such as Cr1 counts that element's sites, in the structure's order.", "The formation energy is relative to bcc K, antiferromagnetic bcc Cr and trigonal Te.", "r²SCAN+rVV10 can give a metal moments that are too large, or that the real one lacks, and can choose the wrong order."], "caution": "Some of these results are doubtful; see the notes after them.", "values": {"formation_energy_eV_per_atom": -0.624, "energy_above_hull_meV_per_atom": 13, "cohesive_energy_eV_per_atom": 3.26, "band_gap_eV": 0.0, "states_at_fermi_level_per_eV_per_atom": 0.22, "unenhanced_sommerfeld_coefficient_mJ_per_K2_per_mol_of_atoms": 0.53, "density_g_per_cm3": 4.95, "volume_Å3_per_atom": 31.34, "magnetic_order": "ferromagnetic", "kind_of_order_is_decided_in_this_method": false, "net_moment_μB_per_formula_unit": 5.55, "formation_energy_with_spin_orbit_eV_per_atom": -0.622, "band_gap_with_spin_orbit_eV": 0.0, "states_at_fermi_level_with_spin_orbit_per_eV_per_atom": 0.24, "dimensions_of_bonding": 3, "is_polar": false, "nearest_neighbours_Å": {"Cr–Te": 2.71, "K–Te": 3.49}, "neighbours": {"K": "6 Te (4 at 3.49 and 2 at 3.51 Å)", "Cr1": "6 Te (4 at 2.73 and 2 at 2.74 Å) [CrTe₆ octahedron]", "Cr2": "6 Te (2 at 2.71 and 4 at 2.73 Å) [CrTe₆ octahedron]", "Te1": "3 Cr (2 at 2.73 and 1 at 2.74 Å) and 1 K at 3.51 Å", "Te2": "3 Cr (1 at 2.71 and 2 at 2.73 Å) and 2 K at 3.49 Å"}, "shortest_distances_of_other_pairs_Å": {"Cr–Cr": 3.84, "K–K": 3.89}, "lowest_mixture_of_other_formulas": [{"formula": "KCr5Te8", "space_group": "C2/m", "share_of_atoms": 0.5, "formation_energy_eV_per_atom": -0.561, "structure_is_from": "the Materials Project"}, {"formula": "KCr3Te5", "space_group": "C2/m", "share_of_atoms": 0.321, "formation_energy_eV_per_atom": -0.617, "structure_is_by_analogy": true}, {"formula": "K2Te3", "space_group": "Pnma", "share_of_atoms": 0.179, "formation_energy_eV_per_atom": -0.858, "structure_is_from": "the Materials Project"}], "energy_above_that_mixture_meV_per_atom": 8}, "structure": {"cell": {"a": 6.618, "b": 3.895, "c": 8.512, "beta": 90.63}, "sites": [["K", "1a", 0, 0, 0], ["Cr", "1c", 0, 0, 0.5], ["Cr", "1h", 0.5, 0.5, 0.5], ["Te", "2m", 0.3401, 0, 0.6862], ["Te", "2n", 0.1636, 0.5, 0.3165]], "relaxed_in": "r²SCAN+rVV10", "before_relaxation": {"source": "a calculated one, made by putting other elements into a structure from the Materials Project or the Crystallography Open Database and relaxing it with the learned potential PET-OMat", "space_group": "P2/m", "cell": {"a": 6.648, "b": 3.94, "c": 8.606, "beta": 90.27}, "sites": [["K", "1a", 0, 0, 0], ["Cr", "1c", 0, 0, 0.5], ["Cr", "1h", 0.5, 0.5, 0.5], ["Te", "2m", 0.3394, 0, 0.6813], ["Te", "2n", 0.1636, 0.5, 0.32]]}}, "notes_on_the_results": {"notes": ["Through its 6 Te, each Cr shares edges with 6 Cr. That count leaves out K.", "The crystal lies 13 meV per atom above another structure of this formula, one built by analogy with a form of KCr₂S₄, in space group Pmmn. That structure has a formation energy of −0.637 eV per atom and 31.6 Å³ per atom, and is listed with 28 atoms in its primitive cell. On its own mesh of k-points, that structure's gap is zero in r²SCAN+rVV10 (a full calculation may find another magnetic order, and a gap that differs by about 1 eV).", "The magnetic order is undecided, since the lowest states are too close to rank with confidence.", "Its electrons could fill whole bands, but these overlap the next by at least 1.90 eV."], "on_the_method": {"known_error": "On compounds with a large volume per atom in our tests, it missed measured formation enthalpies by 0.06 eV per atom and volumes by 1.7% on average. Its competing phases and elements may have used any of our builds. Put on one zero, their energies agreed within 0.13 meV per atom in nine of ten, but about one magnetic run in fifty ended in another state."}}, "run_times": {"relaxation_and_ground_state": ["The learned potential PET-OMat, first guess at the structure, which DFT may not use (7 atoms): 11 s on 4 vCPUs (AMD EPYC).", "r²SCAN+rVV10 single point (7 atoms, 48 k-points, spin-polarised): 16 s on 4 vCPUs (Intel Xeon).", "r²SCAN+rVV10 single point, 21 runs (spin-polarised): from 10 s (7 atoms, 200 k-points, light settings) to 77 s (14 atoms, 216 k-points) on 16 vCPUs (Intel Xeon), summing to 7.5 min.", "r²SCAN+rVV10 relaxation, 2 runs (spin-polarised): 18 s (7 atoms, 168 k-points, 4 steps) and 94 s (14 atoms, 90 k-points, 6 steps) on 16 vCPUs (Intel Xeon).", "r²SCAN+rVV10 single point with band energies (7 atoms, 432 k-points, bands at 284 k-points, spin-polarised): 28 s on 16 vCPUs (Intel Xeon).", "r²SCAN+rVV10 single point with density of states (7 atoms, 96 k-points, 768-point k-mesh for the density of states, spin-polarised): 31 s on 16 vCPUs (Intel Xeon).", "r²SCAN+rVV10+SOC single point with density of states (7 atoms, 96 k-points, 768-point k-mesh for the density of states): 66 s on 16 vCPUs (Intel Xeon).", "Together these used 3.1 vCPU-hours."]}}